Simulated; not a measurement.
{"title": "SiH₃CH₃(g) + H* → SiH₂CH₃* + H₂(g), at a surface Ge atom on H-covered Ge(111)", "sort": "exchange with a surface group", "process": "epitaxy on Ge from the vapour, or its doping, pretreatment or contamination", "equation": "SiH₃CH₃(g) + H* → SiH₂CH₃* + H₂(g)", "surface": "H-covered Ge(111): unreconstructed. Each dangling bond bears H. The site is a surface Ge atom. In the equation, * marks a group on the surface.", "molecules": ["methylsilane"], "series": [{"series": "exchange with a surface group, as the reaction changes (crystal: Ge; face: (111); cover of the other sites: H; at a surface Ge atom)", "what_changes": "the reaction", "here": "SiH₃CH₃(g) + H* → SiH₂CH₃* + H₂(g)"}, {"series": "exchange with a surface group, as the crystal changes (reaction: SiH₃CH₃(g) + H* → SiH₂CH₃* + H₂(g); face: (111); cover of the other sites: H)", "what_changes": "the crystal", "here": "Ge, at a surface Ge atom"}, {"series": "exchange with a surface group, as the face changes (reaction: SiH₃CH₃(g) + H* → SiH₂CH₃* + H₂(g); crystal: Ge; cover of the other sites: H; at a surface Ge atom)", "what_changes": "the face", "here": "(111)"}], "method": {"slab": "The slab has 8 atomic layers, and was built at the bulk's r²SCAN+rVV10 lattice constants. Its lowest two layers are held, as is the underside's ending of H. The top's reconstruction and cover were chosen, and weren't tested against others. For this record DFT relaxed all but the 27 held atoms of the slab's 90 (Ge₇₂H₁₈), in a periodic cell of 12.00 by 12.00 Å at 120° (1.25 nm²) that is 30 Å high.", "dft": "Plane-wave PAW DFT in our DFT code, with a cutoff of 510 eV (around which the plane waves fade out), a 2×2 mesh of k-points shifted from Γ by 0.5 and 0.5 of a step, Gaussian smearing of 0.02 eV and a dipole correction. Each gas is one molecule in a box, at the same cutoff. Structures were converged on r²SCAN+rVV10's own forces, to 0.03 eV/Å unless a doubt says otherwise, by our optimiser, in which a learned potential only chooses the next point. Each energy is then a single point with a search for lower electronic states, magnetic ones included. The values in HSE06-D3(BJ), rev-vdW-DF2, RPBE and ωB97M-V are such single points on r²SCAN+rVV10's structures, and not those methods' own minima or saddles. RPBE has no dispersion term, so can put a state that dispersion binds, as it does a large adsorbed molecule, far too high.", "search": "Paths were searched with the potential PET-MAD (PET-MAD-S 1.6, learned from r²SCAN without spin), with D3(BJ) added. From 2 choices of reacting atoms it relaxed 112 poses with the bonds half made, tried to climb from 20 of them to saddles, and drove the bonds from 10 other starts, and found 7 paths, repeats included. The choices were of these sorts: the two bonds swap partners; the molecule's Si atom gives one of its own H atoms to the leaving group, and takes the surface's. 3 of the lowest paths were then tried in DFT. The record gives one that runs downhill from the gas if there is one, and otherwise the lowest, preferring those without side reactions. Each saddle has a negative curvature in DFT, and was followed down on both sides. A lower path, or another reaction altogether, may exist. Any barrier between the gas and the path's start wasn't searched for in DFT.", "clusters": "A value “on a cluster” is the slab's in ωB97M-V, plus the named method's less ωB97M-V's on CH16Ge4Si, which is cut from each structure around the reacting atoms, with H on its 9 cut bonds. A gas is its own cluster. Those runs are our DFT code's, all-electron and scalar-relativistic, with the functionals in x2c-TZVPPall with added diffuse functions, and with no counterpoise correction. CCSD(T) is on restricted Hartree–Fock orbitals, with a frozen core and frozen natural orbitals, in x2c-TZVPPall, and MP2 adds the step to x2c-QZVPPall with diffuse functions, without extrapolating. Whatever the cluster leaves out, such as most of a molecule's binding by dispersion, stays the hybrid's. As a test of the cut, the change from r²SCAN+rVV10 to ωB97M-V in the barrier differs by 0.02 eV between cluster and slab, or 1% of that value.", "zero_point_terms": "They are harmonic, from the vibrations of 13 atoms at and around the reacting bonds, with all the others held. Each is for r²SCAN+rVV10's own states, and needn't suit a method whose value is between others.", "warnings": "The optimiser's points go through the program's interface for dynamics, which can warn of a trajectory's energy whenever the search jumps to an unrelated structure. A real change of electronic state at a given structure shows against its single point, and is then listed as a doubt."}, "known_errors": ["This sort of step hasn't been checked against measurements. Where 17 of our saddles' energies from the gas were set against experiments, mostly for small molecules on silicon and metals, r²SCAN+rVV10 was off by 0.38 eV on average (70% of their mean size), and too low in 16. On the same structures the error was 0.30 eV (55%) in rev-vdW-DF2, 0.28 eV (51%) in RPBE.", "In 94 random steps of this kind, a second search with two to four times the tries found a path more than 0.1 eV lower, or one with no barrier, in 6, where barriers averaged 1.0 eV. Six slower ones hadn't ended, and neither search can find a mechanism that wasn't among its routes.", "On our structures, mostly of non-metals, VASP's single points repeated 133 of r²SCAN+rVV10's barriers to 0.008 eV on average (1% of their mean size), and 159 reaction energies to 0.012 eV (1%). A finer k-mesh moved such values by under 0.01 eV on average (under 1%), and by 0.17 eV at most.", "Energies are electronic ones, extrapolated to no smearing, with no zero-point, thermal or entropy terms and no spin–orbit coupling. They hold for this slab and coverage, and the slab's size wasn't varied for this case."], "reacting_bonds": {"site_and_mechanism": "the two bonds swap partners", "bonds_to_form": ["Si91–Ge5", "H96–H89"], "bonds_to_break": ["Si91–H96", "Ge5–H89"]}, "outcome": "One saddle was found on the path.", "values": [{"quantity": "barrier", "definition": "The energy of the saddle less that of the path's start.", "eV": {"r²SCAN+rVV10": 2.25, "CCSD(T) on a cluster": 2.6, "HSE06-D3(BJ)": 2.26, "rev-vdW-DF2": 2.15, "RPBE": 2.36, "ωB97M-V": 2.6}, "agreement": "The slab's 4 methods with dispersion span 0.45 eV, or 20% of r²SCAN+rVV10's value.", "zero_point_term_to_add_eV": {"r²SCAN+rVV10": -0.05}}, {"quantity": "saddle's energy from the gas", "definition": "The energy of the saddle less that of the reactants apart. It's negative where the saddle lies below the gas's level.", "eV": {"r²SCAN+rVV10": 2.08, "CCSD(T) on a cluster": 2.37, "HSE06-D3(BJ)": 1.98, "rev-vdW-DF2": 1.98, "RPBE": 2.5, "ωB97M-V": 2.38}, "agreement": "The slab's 4 methods with dispersion agree on the sign, and span 0.40 eV, or 19% of r²SCAN+rVV10's value. RPBE, without dispersion, has the same sign as r²SCAN+rVV10.", "zero_point_term_to_add_eV": {"r²SCAN+rVV10": -0.02}}, {"quantity": "reverse barrier", "definition": "The energy of the saddle less that of the path's end.", "eV": {"r²SCAN+rVV10": 2.45, "CCSD(T) on a cluster": 2.78, "HSE06-D3(BJ)": 2.51, "rev-vdW-DF2": 2.4, "RPBE": 2.5, "ωB97M-V": 2.73}, "agreement": "The slab's 4 methods with dispersion span 0.33 eV, or 13% of r²SCAN+rVV10's value.", "zero_point_term_to_add_eV": {"r²SCAN+rVV10": 0.04}}, {"quantity": "largest rise", "definition": "Each method's own largest rise from one state to a later one, between the reactants and the products, among the states that it calculated. In r²SCAN+rVV10 it's from the path's start to the saddle.", "eV": {"r²SCAN+rVV10": 2.25, "CCSD(T) on a cluster": 2.6, "HSE06-D3(BJ)": 2.26, "rev-vdW-DF2": 2.15, "RPBE": 2.5, "ωB97M-V": 2.6}, "agreement": "The slab's 4 methods with dispersion span 0.45 eV, or 20% of r²SCAN+rVV10's value.", "zero_point_term_to_add_eV": {"r²SCAN+rVV10": -0.05}}, {"quantity": "adsorption energy", "definition": "The energy of the path's start less that of the reactants apart. It's negative where the gas binds, before it reacts. Only places near the reacting sites were searched.", "eV": {"r²SCAN+rVV10": -0.17, "CCSD(T) on a cluster": -0.23, "HSE06-D3(BJ)": -0.27, "rev-vdW-DF2": -0.17, "RPBE": 0.14, "ωB97M-V": -0.22}, "agreement": "The slab's 4 methods with dispersion agree on the sign, and span 0.10 eV, or 59% of r²SCAN+rVV10's value. RPBE, without dispersion, has the opposite sign to r²SCAN+rVV10.", "zero_point_term_to_add_eV": {"r²SCAN+rVV10": 0.02}}, {"quantity": "reaction energy", "definition": "The energy of the products apart less that of the reactants apart. It's negative where the step releases energy. The surface after was relaxed from this path's end, and may not be in its lowest form.", "eV": {"r²SCAN+rVV10": -0.34, "CCSD(T) on a cluster": -0.36, "HSE06-D3(BJ)": -0.48, "rev-vdW-DF2": -0.38, "RPBE": 0.0, "ωB97M-V": -0.31}, "agreement": "The slab's 4 methods with dispersion agree on the sign, and span 0.17 eV, or 50% of r²SCAN+rVV10's value.", "zero_point_term_to_add_eV": {"r²SCAN+rVV10": -0.1}}, {"quantity": "reaction energy before anything leaves", "definition": "The energy of the path's end less that of the reactants apart.", "eV": {"r²SCAN+rVV10": -0.36, "CCSD(T) on a cluster": -0.41, "HSE06-D3(BJ)": -0.53, "rev-vdW-DF2": -0.42, "RPBE": 0.0, "ωB97M-V": -0.35}, "agreement": "The slab's 4 methods with dispersion agree on the sign, and span 0.18 eV, or 50% of r²SCAN+rVV10's value.", "zero_point_term_to_add_eV": {"r²SCAN+rVV10": -0.06}}, {"quantity": "desorption energy of what leaves", "definition": "The energy of the products apart less that of the path's end. It includes the surface's relaxation afterwards, and no barrier to it was searched for.", "eV": {"r²SCAN+rVV10": 0.03, "CCSD(T) on a cluster": 0.04, "HSE06-D3(BJ)": 0.06, "rev-vdW-DF2": 0.04, "RPBE": 0.0, "ωB97M-V": 0.04}, "agreement": "The slab's 4 methods with dispersion agree on the sign, and span 0.03 eV.", "zero_point_term_to_add_eV": {"r²SCAN+rVV10": -0.04}}], "rate_constants": {"about": "log₁₀ of rates in s⁻¹ over one saddle at one site, by harmonic transition-state theory. Each takes its method's energies, and r²SCAN+rVV10's quantum vibrations of the atoms that the zero-point terms cover, with those under 50 cm⁻¹ raised to that. The spread is that of the methods with dispersion. It isn't the whole error, since tunnelling, other paths, anharmonic motion and the other atoms' entropy are left out. None is given where a barrier is too low for the theory, or from a molecule that the method binds by under 3kT. They haven't been checked against measurements, and aren't rates of growth or etching.", "tables": [{"of": "From the gas over the saddle. It's for a free site and an ideal gas at 1 Torr, and holds while adsorbed molecules mostly desorb again. None is given where they would mostly fill the site.", "rates": [{"celsius": 300, "log10_per_second": {"r²SCAN+rVV10": -16.0, "CCSD(T) on a cluster": -18.5, "HSE06-D3(BJ)": -15.1, "rev-vdW-DF2": -15.1, "RPBE": -19.6, "ωB97M-V": -18.5}, "spread_in_decades": 3.4}, {"celsius": 400, "log10_per_second": {"r²SCAN+rVV10": -13.1, "CCSD(T) on a cluster": -15.3, "HSE06-D3(BJ)": -12.4, "rev-vdW-DF2": -12.4, "RPBE": -16.3, "ωB97M-V": -15.3}, "spread_in_decades": 2.9}, {"celsius": 500, "log10_per_second": {"r²SCAN+rVV10": -11.1, "CCSD(T) on a cluster": -12.9, "HSE06-D3(BJ)": -10.4, "rev-vdW-DF2": -10.4, "RPBE": -13.8, "ωB97M-V": -13.0}, "spread_in_decades": 2.6}]}, {"of": "From the path's start over the saddle. The molecule can desorb instead, so this doesn't rank gases by how readily they react.", "rates": [{"celsius": 300, "log10_per_second": {"r²SCAN+rVV10": null, "CCSD(T) on a cluster": -10.5, "HSE06-D3(BJ)": -7.5, "rev-vdW-DF2": -6.6, "RPBE": null, "ωB97M-V": -10.5}}, {"celsius": 400, "log10_per_second": {"r²SCAN+rVV10": null, "CCSD(T) on a cluster": -7.2, "HSE06-D3(BJ)": -4.6, "rev-vdW-DF2": null, "RPBE": null, "ωB97M-V": -7.2}}, {"celsius": 500, "log10_per_second": {"r²SCAN+rVV10": null, "CCSD(T) on a cluster": -4.7, "HSE06-D3(BJ)": -2.5, "rev-vdW-DF2": null, "RPBE": null, "ωB97M-V": -4.7}}]}]}, "states": {"about": "All of these are r²SCAN+rVV10's, unless a key names another method. An atom's number is its place in the cell, and a bonded neighbour is any atom within about 1.3 times the sum of the covalent radii, which at a saddle can be a mere contact. Energies count from the surface before the step, with any arriving gas far away. An imaginary wavenumber is from DFT's curvature along a direction that the optimiser's model gave, so its size is a lower limit. Stiff vibrations are the harmonic ones above 1300 cm⁻¹, of the atoms around the reacting bonds alone. Bader's charges are left out where their basins were doubtful, and on a slab with covalent bonds between like atoms, where their signs can mislead. Löwdin's are on another scale, and are too positive by the electrons that their orbitals miss, as their mean shows. A slab's gap and edges are those of the whole thin slab at its k-points, surface states and underside included, so they aren't the material's own. Those points omit Γ, so they can overstate even the slab's gap, and serve only to compare states. Where a molecule has no bound empty level, its LUMO is a state of its box. The dipole is the whole cell's, and is positive where its positive end is on top.", "in_order": [{"state": "the surface before the step", "is": "a minimum", "lengths_Å": {"Ge5–H89": 1.54}, "stiff_vibrations_per_cm": [2036], "bonded_neighbours_Å": {"Ge5": "H89 1.54, Ge14 2.44, Ge18 2.44, Ge17 2.44", "H89": "Ge5 1.54"}, "loewdin_charges_e": {"Ge5": 0.1, "H89": -0.02, "mean of all atoms": 0.03}, "gap_eV": {"r²SCAN+rVV10": 1.32, "HSE06-D3(BJ)": 1.65}, "band_edges_from_the_vacuum_eV": {"r²SCAN+rVV10": {"highest_filled": -4.62, "lowest_empty": -3.3}, "HSE06-D3(BJ)": {"highest_filled": -4.78, "lowest_empty": -3.13}}, "dipole_e_Å": 0.01}, {"state": "the arriving gas", "is": "a molecule of SiCH₆", "lengths_Å": {"Si91–H96": 1.48}, "stiff_vibrations_per_cm": [1457, 1458, 2216, 2217, 2221, 3039, 3117, 3118], "bonded_neighbours_Å": {"Si91": "H98 1.48, H97 1.48, H96 1.48, C92 1.87", "H96": "Si91 1.48"}, "loewdin_charges_e": {"Si91": 0.74, "H96": -0.1, "mean of all atoms": 0.04}, "homo_lumo_gap_eV": {"r²SCAN+rVV10": 8.06, "HSE06-D3(BJ)": 8.33}}, {"state": "the path's start", "is": "a minimum", "energy_eV": -0.17, "lengths_Å": {"Si91–Ge5": 4.61, "H96–H89": 2.77, "Si91–H96": 1.49, "Ge5–H89": 1.54}, "bonded_neighbours_Å": {"Ge5": "H89 1.54, Ge17 2.44, Ge18 2.44, Ge14 2.44", "H89": "Ge5 1.54", "Si91": "H97 1.49, H98 1.49, H96 1.49, C92 1.87", "H96": "Si91 1.49"}, "loewdin_charges_e": {"Ge5": 0.09, "H89": -0.03, "Si91": 0.72, "H96": -0.1, "mean of all atoms": 0.03}, "gap_eV": {"r²SCAN+rVV10": 1.31, "HSE06-D3(BJ)": 1.65}, "dipole_e_Å": 0.0}, {"state": "the saddle", "is": "a saddle", "energy_eV": 2.08, "lengths_Å": {"Si91–Ge5": 2.93, "H96–H89": 0.93, "Si91–H96": 1.73, "Ge5–H89": 2.08}, "angles_deg": {"H96–Si91–Ge5": 75, "H89–Ge5–Si91": 34, "Si91–H96–H89": 72, "Ge5–H89–H96": 171}, "imaginary_wavenumber_per_cm": 991, "bonded_neighbours_Å": {"Ge5": "Ge18 2.45, Ge14 2.45, Ge17 2.46, Si91 2.93", "H89": "H96 0.93, Si91 1.69", "Si91": "H97 1.47, H98 1.50, H89 1.69, H96 1.73, C92 1.85, Ge5 2.93", "H96": "H89 0.93, Si91 1.73"}, "loewdin_charges_e": {"Ge5": -0.18, "H89": 0.12, "Si91": 0.89, "H96": 0.03, "mean of all atoms": 0.03}, "gap_eV": {"r²SCAN+rVV10": 1.31, "HSE06-D3(BJ)": 1.64}, "dipole_e_Å": 0.41}, {"state": "the path's end", "is": "a minimum", "energy_eV": -0.36, "lengths_Å": {"Si91–Ge5": 2.38, "H96–H89": 0.74, "Si91–H96": 4.36, "Ge5–H89": 5.17}, "stiff_vibrations_per_cm": [1449, 1451, 2187, 2191, 3041, 3109, 3116, 4413], "bonded_neighbours_Å": {"Ge5": "Si91 2.38, Ge18 2.44, Ge14 2.44, Ge17 2.45", "H89": "H96 0.74", "Si91": "H97 1.49, H98 1.49, C92 1.87, Ge5 2.38", "H96": "H89 0.74"}, "loewdin_charges_e": {"Ge5": -0.04, "H89": 0.03, "Si91": 0.62, "H96": 0.04, "mean of all atoms": 0.03}, "gap_eV": {"r²SCAN+rVV10": 1.31, "HSE06-D3(BJ)": 1.65}, "dipole_e_Å": 0.13}, {"state": "the surface after the step", "is": "a minimum", "lengths_Å": {"Si91–Ge5": 2.38}, "stiff_vibrations_per_cm": [1449, 1452, 2186, 2192, 3035, 3111, 3117], "bonded_neighbours_Å": {"Ge5": "Si91 2.38, Ge18 2.44, Ge14 2.45, Ge17 2.45", "Si91": "H98 1.49, H97 1.49, C92 1.87, Ge5 2.38"}, "loewdin_charges_e": {"Ge5": -0.04, "Si91": 0.62, "mean of all atoms": 0.03}, "gap_eV": {"r²SCAN+rVV10": 1.31, "HSE06-D3(BJ)": 1.65}, "band_edges_from_the_vacuum_eV": {"r²SCAN+rVV10": {"highest_filled": -4.44, "lowest_empty": -3.13}, "HSE06-D3(BJ)": {"highest_filled": -4.62, "lowest_empty": -2.97}}, "dipole_e_Å": 0.13}, {"state": "the leaving gas", "is": "a molecule of H₂", "lengths_Å": {"H96–H89": 0.74}, "stiff_vibrations_per_cm": [4430], "bonded_neighbours_Å": {"H89": "H96 0.74", "H96": "H89 0.74"}, "loewdin_charges_e": {"H89": 0.04, "H96": 0.04, "mean of all atoms": 0.04}, "homo_lumo_gap_eV": {"r²SCAN+rVV10": 10.91, "HSE06-D3(BJ)": 11.49}}]}, "structures": {"about": "Positions in Å of the reacting groups and the atoms that hold them, with the vacuum along +z. The slab is periodic in its plane, so two bonded atoms may be printed a cell apart. The minima and saddles are r²SCAN+rVV10's.", "the path's start": "Ge5 2.01 5.77 18.10; Ge14 2.01 3.45 17.34; Ge17 0.01 6.92 17.31; Ge18 4.01 6.92 17.32; H89 1.99 5.79 19.64; Si91 2.26 3.66 22.19; C92 3.94 4.41 21.87; H93 4.00 4.82 20.86; H94 4.14 5.23 22.57; H95 4.73 3.67 21.98; H96 1.18 4.67 22.04; H97 1.99 2.56 21.23; H98 2.18 3.10 23.56", "the saddle": "Ge5 2.01 5.77 18.28; Ge14 2.00 3.50 17.34; Ge17 0.05 6.90 17.29; Ge18 3.97 6.90 17.34; H89 1.09 6.56 19.97; Si91 1.63 5.50 21.18; C92 3.48 5.34 21.28; H93 3.87 4.66 20.53; H94 3.95 6.32 21.14; H95 3.74 4.99 22.29; H96 0.59 6.80 20.71; H97 0.77 4.36 20.81; H98 1.23 5.99 22.54", "the path's end": "Ge5 2.01 5.77 18.15; Ge14 2.01 3.47 17.32; Ge17 0.02 6.92 17.31; Ge18 4.00 6.92 17.33; H89 -1.10 7.67 21.83; Si91 1.85 5.82 20.53; C92 3.43 5.31 21.40; H93 3.77 4.33 21.06; H94 4.23 6.03 21.19; H95 3.28 5.27 22.48; H96 -1.83 7.71 21.91; H97 0.73 4.93 20.92; H98 1.47 7.21 20.92"}, "run_times": ["relaxations with the learned potential PET-MAD and D3(BJ) (90 atoms): 14 s on 8 vCPUs (Intel Xeon).", "search for the step's paths with the learned potential PET-MAD and D3(BJ) (98 atoms): 2,905 s on 16 vCPUs (AMD EPYC).", "r²SCAN+rVV10 relaxation in our DFT code, with the learned potential PET-MAD choosing the steps, 5 runs (90 to 98 atoms): 57 to 201 s each on 16 vCPUs (AMD EPYC).", "r²SCAN+rVV10 single point in our DFT code, with a search for lower electronic states, 8 runs (90 to 98 atoms): 137 to 368 s each on 16 vCPUs (AMD EPYC, AMD EPYC 9755, Intel Xeon, Intel Xeon 6975P-C).", "r²SCAN+rVV10 relaxation of a molecule in our DFT code, with the learned potential PET-MAD choosing the steps, 2 runs (2 to 8 atoms): 12 to 19 s each on 8 vCPUs (AMD EPYC).", "r²SCAN+rVV10 single point of a molecule in our DFT code, with a search for lower electronic states, 2 runs (2 to 8 atoms): 16 to 18 s each on 8 vCPUs (AMD EPYC).", "r²SCAN+rVV10 search for saddles and their ends in our DFT code, with the learned potential PET-MAD choosing the steps (98 atoms): 1,505 s on 16 vCPUs (AMD EPYC).", "rev-vdW-DF2 single point of a molecule in our DFT code, with a search for lower electronic states, 2 runs (2 to 8 atoms): 13 to 14 s each on 8 vCPUs (AMD EPYC).", "RPBE single point of a molecule in our DFT code, with a search for lower electronic states, 2 runs (2 to 8 atoms): 8 to 9 s each on 8 vCPUs (AMD EPYC).", "HSE06-D3(BJ) single point of a molecule in our DFT code, with a search for lower electronic states, 2 runs (2 to 8 atoms): 14 to 35 s each on 8 vCPUs (AMD EPYC, Intel Xeon).", "ωB97M-V single point of a molecule in our DFT code, with a search for lower electronic states, 2 runs (2 to 8 atoms): 32 to 40 s each on 8 vCPUs (AMD EPYC).", "rev-vdW-DF2 single point in our DFT code, with a search for lower electronic states (90 atoms): 99 s on 16 vCPUs (AMD EPYC).", "RPBE single point in our DFT code, with a search for lower electronic states (90 atoms): 69 s on 16 vCPUs (AMD EPYC).", "HSE06-D3(BJ) single point in our DFT code, with a search for lower electronic states (90 atoms): 29 s on one H200.", "ωB97M-V single point in our DFT code, with a search for lower electronic states (90 atoms): 3,566 s on 16 vCPUs (AMD EPYC).", "rev-vdW-DF2 single points on 4 structures in our DFT code, with a search for lower electronic states (98 atoms): 1,038 s on 16 vCPUs (AMD EPYC).", "RPBE single points on 4 structures in our DFT code, with a search for lower electronic states (98 atoms): 1,008 s on 16 vCPUs (Intel Xeon).", "HSE06-D3(BJ) single points on 4 structures in our DFT code, with a search for lower electronic states (98 atoms): 108 s on one H100.", "ωB97M-V single points on 4 structures in our DFT code, with a search for lower electronic states (98 atoms): 308 s on one H100.", "r²SCAN+rVV10 force constants by finite differences in our DFT code, 5 runs (90 to 98 atoms): 369 to 3,926 s each on 16 vCPUs (AMD EPYC, Intel Xeon).", "r²SCAN+rVV10 force constants by finite differences in our DFT code, 2 runs (2 to 8 atoms): 26 to 98 s each on 8 vCPUs (AMD EPYC).", "single points of a molecule or a capped cluster in HSE06-D3(BJ), ωB97M-V, r²SCAN+rVV10, in a triple-zeta basis, in our DFT code, 7 runs (2 to 22 atoms): 4 to 27 s each on 8 vCPUs (AMD EPYC, Intel Xeon).", "CCSD(T) of a molecule or a capped cluster in a triple-zeta basis, with MP2 in a quadruple-zeta one, in our DFT code, 5 runs (14 to 22 atoms): 30 to 249 s each on 16 vCPUs (AMD EPYC).", "CCSD(T) of a molecule or a capped cluster in a triple-zeta basis, with MP2 in a quadruple-zeta one, in our DFT code, 2 runs (2 to 8 atoms): 3 to 9 s each on 8 vCPUs (AMD EPYC, Intel Xeon 6975P-C)."]}